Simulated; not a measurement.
{"formula": "Ta2W", "space_group": "Cmcm", "property": "orbital make-up of the electronic states", "method": {"name": "r²SCAN, with Löwdin's projections of the states", "program": "our DFT code", "known_error": "In our tests on 61 crystals, our DFT code and VASP agreed within 0.05 eV on a centre and 1 point on a share nine times in ten, but another choice of orbitals often changes a share by 10 to 60% of itself, and typically moves a centre by 0.1 eV, or by 0.3 for an early metal's d and 0.7 for a metal's p."}, "notes": ["Our DFT code projects the states on free atoms' orbitals, made orthogonal by Löwdin's method, and our own script averages over energy, so counts and shares are approximate.", "A shell's centre is the mean energy of the middle 80% of its filled states, over all its element's atoms, and its marks are the means around their 10% and 90% points. Its count includes its share of the bonds, so a formally empty shell has one too.", "Energies are from the Fermi level, and states are counted down to −17 eV. A shell may have gaps between its marks, so its centre is a mean and needn't be a level. Weight in a distant band can pull a mark far out, and the centre too.", "Densities of states are of both spins, and are converged to about 5%, except beside narrow peaks and in dips. Those at the Fermi level are averaged over about 0.1 eV, so beside a steep edge they take in its tail.", "The rest of the states lies in shells that aren't named, such as most elements' outer s, or in no orbital, as between the atoms. Most metals' empty p shells aren't projected on, so their neighbours' counts and shares take in part of that weight.", "These states are calculated without spin–orbit coupling, which would split Ta 5d and W 5d."], "structure": {"cell": {"a": 3.252, "b": 13.705, "c": 4.637}, "sites": [["Ta", "4c", 0, 0.0803, 0.25], ["Ta", "4c", 0, 0.7555, 0.25], ["W", "4c", 0, 0.416, 0.25]], "relaxed_in": "r²SCAN", "starting_structure": "a calculated one from the Alexandria database"}, "values": {"filled_shells": {"Ta 5d": {"electrons_per_atom": 4.0, "centre_eV": -1.97, "lower_mark_eV": -4.1, "upper_mark_eV": -0.4}, "W 5d": {"electrons_per_atom": 5.0, "centre_eV": -1.98, "lower_mark_eV": -4.1, "upper_mark_eV": -0.5}}, "states_at_the_fermi_level_per_eV_per_atom": 0.82, "mean_states_per_eV_per_atom_in_ranges_from_the_fermi_level": {"−1.5 to 0 eV": 1.3, "−0.3 to 0 eV": 0.95, "0 to 0.3 eV": 0.72, "0 to 1.5 eV": 0.43}, "shares_at_the_fermi_level_percent": {"Ta 5d": 57, "W 5d": 27, "the rest": 16}, "states_at_the_fermi_level_per_eV_per_atom_of_its_element": {"Ta 5d": 0.7, "W 5d": 0.66}}, "ground_state": {"method": "r²SCAN", "program": "our DFT code", "energy_above_hull_meV_per_atom": 0, "magnetic_order": "none"}, "notes_on_the_results": {"notes": ["Within 1.5 eV of the Fermi level the density of states, per eV and atom and averaged over about 0.1 eV, is highest (1.66) at −0.70 eV. It stays above half of that from −2.18 to −0.03 eV, which reaches beyond those 1.5 eV. Within 1.5 eV of the Fermi level it is lowest (0.27) at +1.00 eV."]}, "run_times": {"this_property": ["Our DFT code, r²SCAN single point with density of states (6 atoms, 968 k-points, 6,174-point k-mesh for the density of states): 26 s on 16 vCPUs (AMD EPYC)."]}}